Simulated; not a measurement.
{"formula": "AgCN4H4", "space_group": "P-1", "property": "infrared spectrum", "method": {"name": "r²SCAN+rVV10, from the harmonic vibrations at Γ and the Born charges, with the response to a field in r²SCAN", "program": "dft", "known_error": "In our tests of r²SCAN on 200 measured infrared and Raman lines of 41 crystals, half of the frequencies were within 1.6% and nine in ten within 7%, soft ones worst, but no intensity was compared with a measurement."}, "notes": ["By symmetry, the optical modes are 30Ag, seen in Raman spectra alone; and 27Au, seen in infrared spectra alone.", "Only a few kinds of bond are examined in naming a mode's motion, so it may also stretch others.", "The lines are at their harmonic, transverse frequencies. Stability away from Γ wasn't calculated. Intensities are areas, averaged over directions and for a mole of the formula as it's written. A relative one has the largest as 100, and is null where symmetry forbids the line. Only the main shares of the kinetic energy are given.", "Harmonic stretches of bonds to H lie several per cent above the real ones.", "The remaining notes are on the crystal's structure and ground state.", "r²SCAN makes azides too stable beside N₂. So an azide can seem stable though the real one would release energy by giving off N₂.", "The gap in r²SCAN+rVV10 is typically 20 to 30% too narrow, by our tests."], "caution": "The crystal's structure or ground state is in some doubt; see the notes after the results.", "structure": {"cell": {"a": 5.626, "b": 5.937, "c": 6.31, "alpha": 67.57, "beta": 73.72, "gamma": 86.89}, "sites": [["Ag", "2i", 0.0712, 0.0669, 0.2413], ["C", "2i", 0.3853, 0.5728, -0.0003], ["N", "2i", 0.1774, 0.4392, 0.2069], ["N", "2i", 0.2057, 0.1759, 0.7732], ["N", "2i", 0.3639, 0.788, 0.4105], ["N", "2i", 0.4222, 0.1913, 0.679], ["H", "2i", 0.0248, 0.5406, 0.2036], ["H", "2i", 0.2163, 0.4263, 0.3593], ["H", "2i", 0.3322, 0.6063, 0.8366], ["H", "2i", 0.4268, 0.7516, -0.0008]], "relaxed_in": "r²SCAN+rVV10", "starting_structure": "a measured one from the Crystallography Open Database"}, "values": {"infrared_active_lines": 27, "strongest_line_cm-1": 2088, "its_intensity_km_per_mol": 3005, "total_intensity_km_per_mol": 4532, "highest_polar_longitudinal_frequency_cm-1": 3472, "lines": [{"frequency_cm-1": 43, "symmetry": "Ag", "relative_intensity": null, "raman_active": true, "kinetic_energy": "Ag 95%"}, {"frequency_cm-1": 67, "symmetry": "Ag", "relative_intensity": null, "raman_active": true, "kinetic_energy": "Ag 68%, N 28%"}, {"frequency_cm-1": 68, "symmetry": "Au", "relative_intensity": 0, "raman_active": false, "kinetic_energy": "N 46%, Ag 38%"}, {"frequency_cm-1": 84, "symmetry": "Au", "relative_intensity": 1, "raman_active": false, "kinetic_energy": "N 41%, Ag 38%, C 16%"}, {"frequency_cm-1": 85, "symmetry": "Ag", "relative_intensity": null, "raman_active": true, "kinetic_energy": "Ag 83%, N 15%"}, {"frequency_cm-1": 106, "symmetry": "Ag", "relative_intensity": null, "raman_active": true, "kinetic_energy": "N 69%"}, {"frequency_cm-1": 107, "symmetry": "Au", "relative_intensity": 2, "raman_active": false, "kinetic_energy": "N 83%"}, {"frequency_cm-1": 116, "symmetry": "Ag", "relative_intensity": null, "raman_active": true, "kinetic_energy": "N 89%", "motion": "shifts N₃ groups"}, {"frequency_cm-1": 132, "symmetry": "Ag", "relative_intensity": null, "raman_active": true, "kinetic_energy": "N 88%"}, {"frequency_cm-1": 139, "symmetry": "Au", "relative_intensity": 1, "raman_active": false, "kinetic_energy": "N 68%, C 16%"}, {"frequency_cm-1": 158, "symmetry": "Ag", "relative_intensity": null, "raman_active": true, "kinetic_energy": "N 93%", "motion": "shifts N₃ groups"}, {"frequency_cm-1": 175, "symmetry": "Au", "relative_intensity": 0, "raman_active": false, "kinetic_energy": "N 78%, C 17%"}, {"frequency_cm-1": 193, "symmetry": "Ag", "relative_intensity": null, "raman_active": true, "kinetic_energy": "N 85%"}, {"frequency_cm-1": 195, "symmetry": "Au", "relative_intensity": 0, "raman_active": false, "kinetic_energy": "N 80%"}, {"frequency_cm-1": 227, "symmetry": "Au", "relative_intensity": 0, "raman_active": false, "kinetic_energy": "C 54%, N 25%, H 15%"}, {"frequency_cm-1": 246, "symmetry": "Ag", "relative_intensity": null, "raman_active": true, "kinetic_energy": "H 41%, C 36%, N 22%", "motion": "turns C₂H₈N₂ groups"}, {"frequency_cm-1": 264, "symmetry": "Ag", "relative_intensity": null, "raman_active": true, "kinetic_energy": "N 85%", "motion": "stretches Ag–N"}, {"frequency_cm-1": 278, "symmetry": "Au", "relative_intensity": 0, "raman_active": false, "kinetic_energy": "N 82%", "motion": "stretches Ag–N"}, {"frequency_cm-1": 301, "symmetry": "Au", "relative_intensity": 0, "raman_active": false, "kinetic_energy": "N 38%, H 33%, C 28%", "motion": "bends C₂H₈N₂ groups"}, {"frequency_cm-1": 361, "symmetry": "Ag", "relative_intensity": null, "raman_active": true, "kinetic_energy": "N 65%, H 21%", "motion": "turns C₂H₈N₂ groups"}, {"frequency_cm-1": 400, "symmetry": "Au", "relative_intensity": 0, "raman_active": false, "kinetic_energy": "N 59%, H 31%", "motion": "bends C₂H₈N₂ groups"}, {"frequency_cm-1": 483, "symmetry": "Ag", "relative_intensity": null, "raman_active": true, "kinetic_energy": "N 47%, H 37%, C 16%", "motion": "bends C₂H₈N₂ groups"}, {"frequency_cm-1": 555, "symmetry": "Au", "relative_intensity": 2, "raman_active": false, "kinetic_energy": "H 77%, N 20%", "motion": "bends C₂H₈N₂ groups"}, {"frequency_cm-1": 597, "symmetry": "Ag", "relative_intensity": null, "raman_active": true, "kinetic_energy": "H 67%, N 31%", "motion": "bends C₂H₈N₂ groups"}, {"frequency_cm-1": 617, "symmetry": "Ag", "relative_intensity": null, "raman_active": true, "kinetic_energy": "N 100%", "motion": "bends N₃ groups"}, {"frequency_cm-1": 618, "symmetry": "Au", "relative_intensity": 0, "raman_active": false, "kinetic_energy": "N 97%", "motion": "bends N₃ groups"}, {"frequency_cm-1": 632, "symmetry": "Au", "relative_intensity": 0, "raman_active": false, "kinetic_energy": "N 100%", "motion": "bends N₃ groups"}, {"frequency_cm-1": 635, "symmetry": "Ag", "relative_intensity": null, "raman_active": true, "kinetic_energy": "N 98%", "motion": "bends N₃ groups"}, {"frequency_cm-1": 820, "symmetry": "Au", "relative_intensity": 0, "raman_active": false, "kinetic_energy": "H 91%", "motion": "bends C₂H₈N₂ groups"}, {"frequency_cm-1": 948, "symmetry": "Ag", "relative_intensity": null, "raman_active": true, "kinetic_energy": "H 49%, C 42%"}, {"frequency_cm-1": 1004, "symmetry": "Ag", "relative_intensity": null, "raman_active": true, "kinetic_energy": "H 75%, C 24%", "motion": "bends C₂H₈N₂ groups"}, {"frequency_cm-1": 1033, "symmetry": "Au", "relative_intensity": 6, "raman_active": false, "kinetic_energy": "N 43%, C 31%, H 25%", "motion": "stretches C–N"}, {"frequency_cm-1": 1071, "symmetry": "Au", "relative_intensity": 3, "raman_active": false, "kinetic_energy": "H 78%, C 15%", "motion": "bends C₂H₈N₂ groups"}, {"frequency_cm-1": 1081, "symmetry": "Ag", "relative_intensity": null, "raman_active": true, "kinetic_energy": "C 47%, N 29%, H 23%", "motion": "stretches C–N"}, {"frequency_cm-1": 1158, "symmetry": "Au", "relative_intensity": 1, "raman_active": false, "kinetic_energy": "H 96%", "motion": "bends C₂H₈N₂ groups"}, {"frequency_cm-1": 1191, "symmetry": "Ag", "relative_intensity": null, "raman_active": true, "kinetic_energy": "H 64%, C 26%", "motion": "bends C₂H₈N₂ groups"}, {"frequency_cm-1": 1282, "symmetry": "Au", "relative_intensity": 0, "raman_active": false, "kinetic_energy": "H 78%", "motion": "bends C₂H₈N₂ groups"}, {"frequency_cm-1": 1287, "symmetry": "Ag", "relative_intensity": null, "raman_active": true, "kinetic_energy": "H 69%, C 26%", "motion": "bends C₂H₈N₂ groups"}, {"frequency_cm-1": 1317, "symmetry": "Ag", "relative_intensity": null, "raman_active": true, "kinetic_energy": "H 90%", "motion": "bends C₂H₈N₂ groups"}, {"frequency_cm-1": 1347, "symmetry": "Au", "relative_intensity": 0, "raman_active": false, "kinetic_energy": "N 100%", "motion": "stretches N–N symmetrically"}, {"frequency_cm-1": 1348, "symmetry": "Ag", "relative_intensity": null, "raman_active": true, "kinetic_energy": "N 100%", "motion": "stretches N–N symmetrically"}, {"frequency_cm-1": 1393, "symmetry": "Au", "relative_intensity": 0, "raman_active": false, "kinetic_energy": "H 78%, C 16%", "motion": "bends C₂H₈N₂ groups"}, {"frequency_cm-1": 1438, "symmetry": "Ag", "relative_intensity": null, "raman_active": true, "kinetic_energy": "H 65%, C 32%", "motion": "bends C₂H₈N₂ groups"}, {"frequency_cm-1": 1485, "symmetry": "Ag", "relative_intensity": null, "raman_active": true, "kinetic_energy": "H 94%", "motion": "bends C₂H₈N₂ groups"}, {"frequency_cm-1": 1503, "symmetry": "Au", "relative_intensity": 0, "raman_active": false, "kinetic_energy": "H 92%", "motion": "bends C₂H₈N₂ groups"}, {"frequency_cm-1": 1636, "symmetry": "Au", "relative_intensity": 3, "raman_active": false, "kinetic_energy": "H 93%", "motion": "bends C₂H₈N₂ groups"}, {"frequency_cm-1": 1667, "symmetry": "Ag", "relative_intensity": null, "raman_active": true, "kinetic_energy": "H 93%", "motion": "bends C₂H₈N₂ groups"}, {"frequency_cm-1": 2076, "symmetry": "Ag", "relative_intensity": null, "raman_active": true, "kinetic_energy": "N 100%", "motion": "stretches N–N antisymmetrically"}, {"frequency_cm-1": 2088, "symmetry": "Au", "relative_intensity": 100, "raman_active": false, "kinetic_energy": "N 100%", "motion": "stretches N–N antisymmetrically"}, {"frequency_cm-1": 2984, "symmetry": "Ag", "relative_intensity": null, "raman_active": true, "kinetic_energy": "H 94%", "motion": "stretches C–H"}, {"frequency_cm-1": 2995, "symmetry": "Au", "relative_intensity": 3, "raman_active": false, "kinetic_energy": "H 94%", "motion": "stretches C–H"}, {"frequency_cm-1": 3040, "symmetry": "Ag", "relative_intensity": null, "raman_active": true, "kinetic_energy": "H 91%", "motion": "stretches C–H antisymmetrically"}, {"frequency_cm-1": 3063, "symmetry": "Au", "relative_intensity": 0, "raman_active": false, "kinetic_energy": "H 91%", "motion": "stretches C–H antisymmetrically"}, {"frequency_cm-1": 3381, "symmetry": "Au", "relative_intensity": 15, "raman_active": false, "kinetic_energy": "H 95%", "motion": "stretches N–H"}, {"frequency_cm-1": 3382, "symmetry": "Ag", "relative_intensity": null, "raman_active": true, "kinetic_energy": "H 95%", "motion": "stretches N–H"}, {"frequency_cm-1": 3465, "symmetry": "Ag", "relative_intensity": null, "raman_active": true, "kinetic_energy": "H 93%", "motion": "stretches N–H"}, {"frequency_cm-1": 3467, "symmetry": "Au", "relative_intensity": 7, "raman_active": false, "kinetic_energy": "H 93%", "motion": "stretches N–H antisymmetrically"}]}, "ground_state": {"method": "r²SCAN+rVV10", "program": "dft", "energy_above_hull_meV_per_atom": 302, "magnetic_order": "none"}, "notes_on_the_results": {"notes": ["The Born charges, as means over directions and each element's atoms, are 1.20 for Ag, 0.32 for C, −0.56 for N and 0.17 for H. A line's dipole needn't follow from the mean Born charges, since their principal values run from 0.05 to 0.67 for C, from −3.25 to 4.82 for N and from −0.33 to 0.75 for H.", "The remaining notes are on the crystal's structure and ground state.", "Its volume ends 10% smaller than in the measured structure from which it began."]}, "run_times": {"this_property": ["r²SCAN+rVV10 finite-difference Γ-point phonons with their ground state (20 atoms, 48 k-points): 1.9 min on 16 vCPUs (AMD EPYC).", "r²SCAN DFPT permittivity and Born charges with their ground state (20 atoms, 48 k-points, further k-points of its own for the field's response): 13 s on 16 vCPUs (AMD EPYC).", "Together these used 33 vCPU-minutes."]}}